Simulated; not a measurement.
{"formula": "MnAu8", "space_group": "I4/mmm", "property": "Bader charges", "method": {"name": "r²SCAN, with Bader's analysis of the density", "program": "our DFT code", "known_error": "In our tests on over 100 crystals, our DFT code's and VASP's mean charges of an element differed by 0.01 e in the median, and by about 0.3 e at most, in perchlorates, where our DFT code's match a calculation with all the electrons."}, "notes": ["Sites are numbered by element in the order of the structure's list, and are given only where an element's atoms differ by 0.05 e or more.", "A Bader charge is not an oxidation state: in a salt it's usually smaller, and in an alloy it also counts how the atoms share the space.", "Our own script averages the atoms' charges, and gives any maximum of the density on a bond between two like atoms of a non-metal or metalloid to those atoms.", "Electrons between the atoms, as in an electride, count as an atom's unless the density has a maximum there.", "The values leave out spin–orbit coupling.", "The remaining notes are on the crystal's structure and ground state.", "r²SCAN can give a metal moments that are too large, or that the real one lacks, and can choose the wrong order."], "values": {"mean_charges_e": {"Mn": 1.12, "Au": -0.14}, "charges_of_unlike_sites_e": {"Au1": -0.17, "Au2": -0.11}, "mean_basin_volumes_Å3": {"Mn": 11.0, "Au": 18.1}}, "structure": {"cell": {"a": 8.718, "c": 4.103}, "sites": [["Mn", "2a", 0, 0, 0], ["Au", "8h", 0.3371, 0.3371, 0], ["Au", "8i", 0.3298, 0, 0]], "relaxed_in": "r²SCAN", "starting_structure": "a calculated one, made by putting other elements into a structure from the Materials Project or the Crystallography Open Database and relaxing it with the learned potential PET-OMat"}, "ground_state": {"method": "r²SCAN", "program": "our DFT code", "energy_above_hull_meV_per_atom": 11, "magnetic_order": "antiferromagnetic"}, "run_times": {"this_property": ["Our DFT code, r²SCAN single point with Bader charges (18 atoms, 288 k-points, spin-polarised): 55 s on 16 vCPUs (AMD EPYC)."]}}